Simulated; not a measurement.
{"formula": "CuNi2Se4", "space_group": "Fd-3m", "property": "optical response and colour of a metal", "method": {"name": "r²SCAN", "program": "dft", "known_error": "In our tests on 21 metals, its reflectance near 633 nm missed the measured one by 4 percentage points in the median, but by 19 to 28 in copper, TiN and AuAl₂, and in an earlier test by 38 in VN."}, "notes": ["The spectrum is that of independent particles, without local fields or spin–orbit coupling. The free electrons' damping isn't calculated, but taken as 0.1 eV. The transitions between bands are smeared by 0.1 eV, and their lifetimes, which would smooth peaks and dips, are left out.", "A reflectance is a flat surface's at normal incidence, and the colour is that of its mirror reflection in daylight. They and ε are means over polarisations. The film is free-standing and has that mean ε, and the sunlight is AM1.5G. The sphere is far smaller than the wavelength, and a value for a range is a mean over photon energy.", "These are the figures of the magnetic order that is given, and can change much with that order. The plasma energy and colour can be far off if the moments are false.", "The lowest plasmon is taken as the first energy at which ε₁ rises through zero with an ε₂ under 2, or under 5 if that zero is sharp. The strongest peak of energy loss can lie far higher. Over 8 eV ε₁ often grazes zero, so the plasmon can be many eV wide, and another zero could have counted. Its energy hasn't been tested against measurement.", "The remaining notes are on the crystal's structure and ground state.", "Without a U, r²SCAN can turn an insulating sulfide or selenide with moments into a metal, as r²SCAN did GaV₄S₈ in our tests, though most such metals had no gap in HSE06 either.", "r²SCAN can give a metal moments that are too large, or that the real one lacks, and can choose the wrong order."], "values": {"unscreened_plasma_energy_of_free_electrons_eV": 2.95, "lowest_plasmon_eV": 19.75, "interband_onset_eV": null, "reflectance_percent": {"450 nm": 48, "550 nm": 51, "633 nm": 52, "650 nm": 52}, "permittivity_at_633_nm": {"ε1": -1.2, "ε2": 16}, "interband_ε2": {"0.5 eV": 65, "0.75 eV": 29, "1 eV": 26, "1.25 eV": 20, "1.5 eV": 17, "2 eV": 16, "3 eV": 9.0, "5 eV": 3.6}, "plasmonic_quality_−ε1/ε2_at_633_nm": 0.07, "colour_CIELAB": {"L*": 77, "a*": -1, "b*": 3, "C*": 3}, "sunlight_absorbed_by_an_opaque_piece_percent": 45, "daylight_through_a_10_nm_film_percent": 31, "absorption_of_a_small_sphere_in_water_um2_per_um3": {"400 to 700 nm": 23, "700 to 1350 nm": 7.2}, "mean_interband_ε2_from_800_to_2500_nm": 27}, "structure": {"origin_choice": 2, "cell": {"a": 10.077}, "sites": [["Cu", "8a", 0.125, 0.125, 0.125], ["Ni", "16d", 0.5, 0.5, 0.5], ["Se", "32e", 0.2607, 0.2607, 0.2607]], "relaxed_in": "r²SCAN", "starting_structure": "a calculated one from the Alexandria database"}, "ground_state": {"method": "r²SCAN", "program": "dft", "energy_above_hull_meV_per_atom": 0, "magnetic_order": "ferromagnetic"}, "notes_on_the_results": {"notes": ["The mean ε₁ first rises through zero at 1.49 eV, but with an ε₂ of 17 that is too damped to count as a plasmon. The lowest zero that is sharp, or has little loss, is the plasmon at 19.75 eV.", "Up to 8 eV, the mean ε₂ of the transitions between bands has local peaks of 5.0 at 4.7 eV and 5.6 at 6.5 eV. It is already over 1 at 0.3 eV, the lowest energy that is looked at, so no onset is given. A clear window, in which it stays under 1 just above the plasmon, is looked for only where the plasmon lies under 5 eV.", "Between 0.5 and 5 eV, a small sphere of it in water absorbs with its most prominent peak at 4.00 eV, where its cross-section for each volume is 68 μm² per μm³ and ε is −0.52 + 4.1i. The sphere's plasmon needs ε₁ near −3.5 and a small ε₂."]}, "run_times": {"this_property": ["r²SCAN single point with independent-particle optics (14 atoms, 7×7×7 k-mesh, 217 bands, k·p interpolation between the k-points, spin-polarised): 4.5 min on 4 vCPUs (Intel Xeon)."]}}